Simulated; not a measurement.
{"formula": "Tl3AgPu2O9", "space_group": "P-3m1", "property": "magnetic ground state among collinear orders", "method": {"name": "r²SCAN+U (U = 1 eV on Pu)", "program": "dft", "known_error": "Our tests don't give its error for the magnetic order of a compound of Np or Pu, and it can choose the wrong order, or give one to a crystal that really has none."}, "notes": ["The moments are spins alone, and a site's is that within a sphere whose radius is about 0.4 of its atom's shortest bond.", "A label such as O2 counts that element's sites, in the structure's order.", "The values with spin–orbit coupling rest on a further run, with no atom moved and the spins started along c. All the others leave it out. A small change in an actinide's spin doesn't show that the coupling matters little.", "The moments on plutonium are the spins alone, without the orbital moment, which opposes the spin and is usually as large or larger. The real moments on plutonium, and their order, may be quite different, or they may vanish.", "With spin–orbit coupling a gap in r²SCAN+U is usually too narrow, so it needn't be nearer the real one than the gap without."], "caution": "Some of these results are doubtful; see the notes after them.", "values": {"magnetic_order": "antiferromagnetic", "kind_of_order_is_decided_in_this_method": true, "net_moment_μB_per_formula_unit": 0.0, "site_moments_μB": {"Pu": [1.42, -1.42], "O2": [0.13, -0.13]}, "with_spin_orbit": {"sizes_of_spin_moments_μB": {"Pu": 1.28}}, "without_it_on_the_same_k_points": {"sizes_of_spin_moments_μB": {"Pu": 1.42}}, "list_of_orders": [{"order": "the ground state's order (spins opposed in all of the Pu–Pu pairs at 4.23 Å and all at 6.20 Å)", "energy_meV_per_magnetic_atom": -36}, {"order": "spins opposed in 2/3 of the Pu–Pu pairs at 4.23 Å and 1/3 at 6.20 Å", "energy_meV_per_magnetic_atom": -28}, {"order": "spins opposed in all of the Pu–Pu pairs at 4.23 Å and none at 6.20 Å", "energy_meV_per_magnetic_atom": -27}, {"order": "spins opposed in 2/3 of the Pu–Pu pairs at 4.23 Å and 2/3 at 6.20 Å", "energy_meV_per_magnetic_atom": -25}, {"order": "parallel spins", "energy_meV_per_magnetic_atom": 0}]}, "structure": {"cell": {"a": 6.048, "c": 7.511}, "sites": [["Tl", "1a", 0, 0, 0], ["Tl", "2d", "1/3", "2/3", 0.3559], ["Ag", "1b", 0, 0, 0.5], ["Pu", "2d", "1/3", "2/3", 0.8408], ["O", "3e", 0.5, 0, 0], ["O", "6i", 0.1822, 0.8178, 0.6923]], "relaxed_in": "r²SCAN+U (U = 1 eV on Pu)", "starting_structure": "a calculated one from the Alexandria database"}, "ground_state": {"method": "r²SCAN+U", "program": "dft", "energy_above_hull_meV_per_atom": 286}, "notes_on_the_results": {"notes": ["By their coarse meshes of k-points, the list's energies can be several meV off.", "Spins are opposed in all of the Pu–Pu pairs at 4.23 Å and in none at 6.05 Å. The spins form alternating (001) layers, 2.4 to 5.1 Å apart. The pairs that O bridges at over 140° are Pu–O–Pu at 4.23 Å (180°), all opposed.", "This is the lowest state found from nine collinear starts. The list's distances and energies, per Pu, are from rougher runs with fewer k-points, on the structure relaxed from parallel spins. With the full k-points, and relaxed only where that promised a gain, this state lies 36 meV per Pu below parallel spins. Relaxing this order promised next to no gain, so its structure is the one to which the parallel start relaxed. The list leaves out further states, from −17.9 up.", "The electrons with a U may settle in several states, and this is the lowest that a search found in this cell."]}}